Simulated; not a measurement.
{"formula": "FeAl3", "space_group": "P4_2/mnm", "property": "shifts of the vibrations at Γ with pressure", "method": {"name": "harmonic modes at Γ, from force constants by perturbation theory in r²SCAN, in cells with 1% less and more volume, with the shape and atoms relaxed", "program": "The DFT code, with our own scripts for the modes and their slopes", "known_error": "In our tests on 14 insulators without moments, half of 62 measured slopes, all under 10 cm⁻¹ per GPa, were met within 0.4, and nine in ten within 1.1."}, "notes": ["A Grüneisen parameter is −d ln ν/d ln V, and a slope is that times the frequency over the bulk modulus, both at zero pressure and 0 K.", "In our tests, two codes' Grüneisen parameters differed by up to 0.15 for lines above 170 cm⁻¹, and mostly by up to 0.4 for those from 90 to 150, and none under 90 was compared. For a line near 90 cm⁻¹ that pressure softens fast, they were −5.9 and −4.4.", "Polar modes are taken at their transverse frequencies.", "The remaining notes are on the crystal's structure and ground state.", "r²SCAN puts the magnetic metals Cr, Fe and Co too low in energy beside many of their compounds, so one that has been made can seem unstable, most of all where that element is among its competing phases.", "In an intermetallic compound, boride, carbide or silicide of a transition metal, the gap in r²SCAN can be too wide as well as too narrow."], "values": {"highest_mode_slope_cm-1_per_GPa": 5.0, "highest_mode_gruneisen_parameter": 1.35, "least_gruneisen_parameter_of_modes_from_50_cm-1": -0.8, "modes": [{"frequency_cm-1": 109, "symmetry": "B2u", "allowed_in": "neither Raman nor infrared", "gruneisen_parameter": 2.3, "slope_cm-1_per_GPa": 2.2, "kinetic_energy_and_motion": "Al 100%"}, {"frequency_cm-1": 120, "symmetry": "Eu", "allowed_in": "infrared", "gruneisen_parameter": -0.8, "slope_cm-1_per_GPa": -0.8, "kinetic_energy_and_motion": "Al 99%"}, {"frequency_cm-1": 155, "symmetry": "A1u", "allowed_in": "neither Raman nor infrared", "gruneisen_parameter": 0.8, "slope_cm-1_per_GPa": 1.0, "kinetic_energy_and_motion": "Al 100%"}, {"frequency_cm-1": 160, "symmetry": "A2u", "allowed_in": "infrared", "gruneisen_parameter": -0.1, "slope_cm-1_per_GPa": -0.2, "kinetic_energy_and_motion": "Al 78%, Fe 22%"}, {"frequency_cm-1": 174, "symmetry": "Eg", "allowed_in": "Raman", "gruneisen_parameter": 0.18, "slope_cm-1_per_GPa": 0.3, "kinetic_energy_and_motion": "Al 100%"}, {"frequency_cm-1": 201, "symmetry": "B1u", "allowed_in": "neither Raman nor infrared", "gruneisen_parameter": 1.42, "slope_cm-1_per_GPa": 2.4, "kinetic_energy_and_motion": "Al 88%"}, {"frequency_cm-1": 205, "symmetry": "Eu", "allowed_in": "infrared", "gruneisen_parameter": 1.3, "slope_cm-1_per_GPa": 2.2, "kinetic_energy_and_motion": "Al 69%, Fe 31%"}, {"frequency_cm-1": 222, "symmetry": "Eg", "allowed_in": "Raman", "gruneisen_parameter": 0.71, "slope_cm-1_per_GPa": 1.3, "kinetic_energy_and_motion": "Fe 76%, Al 24%"}, {"frequency_cm-1": 235, "symmetry": "B1g", "allowed_in": "Raman", "gruneisen_parameter": 0.85, "slope_cm-1_per_GPa": 1.7, "kinetic_energy_and_motion": "Fe 57%, Al 43%"}, {"frequency_cm-1": 246, "symmetry": "A1g", "allowed_in": "Raman", "gruneisen_parameter": 0.98, "slope_cm-1_per_GPa": 2.0, "kinetic_energy_and_motion": "Fe 55%, Al 45%"}, {"frequency_cm-1": 260, "symmetry": "A1u", "allowed_in": "neither Raman nor infrared", "gruneisen_parameter": 1.49, "slope_cm-1_per_GPa": 3.3, "kinetic_energy_and_motion": "Al 100%"}, {"frequency_cm-1": 261, "symmetry": "B1u", "allowed_in": "neither Raman nor infrared", "gruneisen_parameter": 1.22, "slope_cm-1_per_GPa": 2.7, "kinetic_energy_and_motion": "Al 97%"}, {"frequency_cm-1": 269, "symmetry": "Eu", "allowed_in": "infrared", "gruneisen_parameter": 1.15, "slope_cm-1_per_GPa": 2.6, "kinetic_energy_and_motion": "Al 65%, Fe 35%"}, {"frequency_cm-1": 278, "symmetry": "A2g", "allowed_in": "neither Raman nor infrared", "gruneisen_parameter": 1.18, "slope_cm-1_per_GPa": 2.8, "kinetic_energy_and_motion": "Al 95%"}, {"frequency_cm-1": 280, "symmetry": "Eg", "allowed_in": "Raman", "gruneisen_parameter": 1.63, "slope_cm-1_per_GPa": 3.9, "kinetic_energy_and_motion": "Al 94%"}, {"frequency_cm-1": 282, "symmetry": "A2u", "allowed_in": "infrared", "gruneisen_parameter": 0.77, "slope_cm-1_per_GPa": 1.8, "kinetic_energy_and_motion": "Al 89%"}, {"frequency_cm-1": 290, "symmetry": "Eu", "allowed_in": "infrared", "gruneisen_parameter": 0.95, "slope_cm-1_per_GPa": 2.3, "kinetic_energy_and_motion": "Al 64%, Fe 36%"}, {"frequency_cm-1": 291, "symmetry": "A2g", "allowed_in": "neither Raman nor infrared", "gruneisen_parameter": 1.33, "slope_cm-1_per_GPa": 3.3, "kinetic_energy_and_motion": "Fe 95%"}, {"frequency_cm-1": 291, "symmetry": "A1g", "allowed_in": "Raman", "gruneisen_parameter": 0.93, "slope_cm-1_per_GPa": 2.3, "kinetic_energy_and_motion": "Al 90%"}, {"frequency_cm-1": 293, "symmetry": "B2g", "allowed_in": "Raman", "gruneisen_parameter": 1.04, "slope_cm-1_per_GPa": 2.6, "kinetic_energy_and_motion": "Al 93%"}, {"frequency_cm-1": 299, "symmetry": "B1g", "allowed_in": "Raman", "gruneisen_parameter": 1.4, "slope_cm-1_per_GPa": 3.5, "kinetic_energy_and_motion": "Al 57%, Fe 43%"}, {"frequency_cm-1": 311, "symmetry": "B1u", "allowed_in": "neither Raman nor infrared", "gruneisen_parameter": 1.21, "slope_cm-1_per_GPa": 3.1, "kinetic_energy_and_motion": "Fe 85%, Al 15%"}, {"frequency_cm-1": 323, "symmetry": "Eu", "allowed_in": "infrared", "gruneisen_parameter": 1.31, "slope_cm-1_per_GPa": 3.6, "kinetic_energy_and_motion": "Al 79%, Fe 21%"}, {"frequency_cm-1": 341, "symmetry": "B2u", "allowed_in": "neither Raman nor infrared", "gruneisen_parameter": 1.53, "slope_cm-1_per_GPa": 4.4, "kinetic_energy_and_motion": "Al 100%"}, {"frequency_cm-1": 356, "symmetry": "B2g", "allowed_in": "Raman", "gruneisen_parameter": 1.37, "slope_cm-1_per_GPa": 4.1, "kinetic_energy_and_motion": "Fe 86%"}, {"frequency_cm-1": 373, "symmetry": "Eg", "allowed_in": "Raman", "gruneisen_parameter": 1.86, "slope_cm-1_per_GPa": 5.8, "kinetic_energy_and_motion": "Al 81%, Fe 19%"}, {"frequency_cm-1": 386, "symmetry": "Eu", "allowed_in": "infrared", "gruneisen_parameter": 1.75, "slope_cm-1_per_GPa": 5.7, "kinetic_energy_and_motion": "Al 90%"}, {"frequency_cm-1": 387, "symmetry": "B1u", "allowed_in": "neither Raman nor infrared", "gruneisen_parameter": 1.68, "slope_cm-1_per_GPa": 5.5, "kinetic_energy_and_motion": "Al 100%"}, {"frequency_cm-1": 412, "symmetry": "B2g", "allowed_in": "Raman", "gruneisen_parameter": 1.67, "slope_cm-1_per_GPa": 5.8, "kinetic_energy_and_motion": "Al 93%"}, {"frequency_cm-1": 421, "symmetry": "Eu", "allowed_in": "infrared", "gruneisen_parameter": 1.21, "slope_cm-1_per_GPa": 4.3, "kinetic_energy_and_motion": "Al 82%, Fe 18%"}, {"frequency_cm-1": 424, "symmetry": "A2u", "allowed_in": "infrared", "gruneisen_parameter": 1.84, "slope_cm-1_per_GPa": 6.6, "kinetic_energy_and_motion": "Al 75%, Fe 25%"}, {"frequency_cm-1": 438, "symmetry": "A1g", "allowed_in": "Raman", "gruneisen_parameter": 1.9, "slope_cm-1_per_GPa": 7.0, "kinetic_energy_and_motion": "Al 65%, Fe 35%"}, {"frequency_cm-1": 445, "symmetry": "Eu", "allowed_in": "infrared", "gruneisen_parameter": 1.35, "slope_cm-1_per_GPa": 5.0, "kinetic_energy_and_motion": "Al 93%"}], "bulk_modulus_GPa": 119, "percent_change_of_axes_for_1_percent_of_volume": {"a": 0.24, "c": 0.52}}, "structure": {"cell": {"a": 6.239, "c": 6.265}, "sites": [["Fe", "4f", 0.1544, 0.1544, 0], ["Al", "4c", 0, 0.5, 0], ["Al", "8j", 0.344, 0.344, 0.2628]], "relaxed_in": "r²SCAN", "starting_structure": "a calculated one from the Alexandria database"}, "ground_state": {"method": "r²SCAN", "program": "dft", "energy_above_hull_meV_per_atom": 19, "magnetic_order": "none"}, "notes_on_the_results": {"notes": ["A separate calculation of its harmonic spectrum, by frozen waves, found no imaginary mode at its own wavevectors."]}, "run_times": {"this_property": ["r²SCAN relaxation in a fixed cell, 5 runs (16 atoms, 150 k-points): from 5 s (1 step) to 11 s (4 steps) on 16 vCPUs (AMD EPYC), summing to 39 s.", "r²SCAN DFPT Γ-point phonons with their ground state, 3 runs (16 atoms, 5×5×5 k-mesh): 27 to 32 s each on 16 vCPUs (AMD EPYC), summing to 91 s.", "Together these used 35 vCPU-minutes."]}}